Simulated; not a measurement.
{"formula": "TiNbIn2", "space_group": "P4/mmm", "property": "Bader charges", "method": {"name": "r²SCAN, with Bader's analysis of the density", "program": "our DFT code", "known_error": "In our tests on over 100 crystals, our DFT code's and VASP's mean charges of an element differed by 0.01 e in the median, and by about 0.3 e at most, in perchlorates, where our DFT code's match a calculation with all the electrons."}, "notes": ["A Bader charge is not an oxidation state: in a salt it's usually smaller, and in an alloy it also counts how the atoms share the space.", "Our own script averages the atoms' charges, and gives any maximum of the density on a bond between two like atoms of a non-metal or metalloid to those atoms.", "Electrons between the atoms, as in an electride, count as an atom's unless the density has a maximum there."], "caution": "The crystal's structure or ground state is in some doubt; see the notes after the results.", "values": {"mean_charges_e": {"Ti": 1.01, "Nb": 0.2, "In": -0.61}, "mean_basin_volumes_Å3": {"Ti": 12.7, "Nb": 19.7, "In": 22.1}}, "structure": {"cell": {"a": 4.175, "c": 4.402}, "sites": [["Ti", "1a", 0, 0, 0], ["Nb", "1c", 0.5, 0.5, 0], ["In", "2e", 0, 0.5, 0.5]], "relaxed_in": "r²SCAN", "starting_structure": "a calculated one from the Alexandria database"}, "ground_state": {"method": "r²SCAN", "program": "our DFT code", "energy_above_hull_meV_per_atom": 33, "magnetic_order": "antiferromagnetic", "kind_of_order_is_decided_in_this_method": false}, "notes_on_the_results": {"notes": ["The remaining notes are on the crystal's structure and ground state.", "The magnetic order is undecided, since the lowest states are too close to rank with confidence. Only some starts reach its moments, and DFT often gives such a metal moments that the real one lacks, so this one's may not be real."]}, "run_times": {"this_property": ["Our DFT code, r²SCAN single point with Bader charges (8 atoms, 1,440 k-points, spin-polarised): 30 s on 16 vCPUs (AMD EPYC)."]}}